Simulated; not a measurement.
{"formula": "Y4C7", "space_group": "P2_1/c", "property": "doping limits", "method": {"name": "r²SCAN supercells of the charged native defects, at one k-point, corrected for their size, and set against HSE06's band edges, with the energies of some that come near setting a limit from a larger supercell of 220 atoms", "program": "VASP 6.6.1, with our DFT code for the band edges and the permittivity, and pydefect 0.10.1 for the correction", "known_error": "Where two crystals' limits differed by 0.75 eV or more, the one with the lower value had reached the higher measured carrier density in 26 of 26 p-type pairs, mostly against three oxides, and 36 of 47 n-type ones, and in wide gaps the limits can be too hopeful by 0.7 eV or more."}, "notes": ["A limit is the Fermi level at which the first of these native defects costs nothing, and says nothing of whether a dopant dissolves or is shallow."], "caution": "Some of these results are doubtful; see the notes after them.", "structure": {"cell": {"a": 3.712, "b": 13.71, "c": 6.471, "beta": 104.61}, "sites": [["Y", "4e", 0.0542, 0.1632, 0.1605], ["Y", "4e", 0.3675, 0.0553, 0.7397], ["C", "2a", 0, 0, 0], ["C", "4e", 0.2667, 0.6049, 0.0495], ["C", "4e", 0.3805, 0.6964, 0.0472], ["C", "4e", 0.4674, 0.2162, 0.9237]], "relaxed_in": "r²SCAN", "starting_structure": "a calculated one from the Materials Project"}, "values": {"host_band_gap_eV": 0.3, "p_type_limit_above_valence_band_eV": 0.26, "n_type_limit_below_conduction_band_eV": -0.68, "growth_for_these_limits": "the best for each doping"}, "ground_state": {"method": "r²SCAN", "program": "our DFT code", "energy_above_hull_meV_per_atom": 0, "magnetic_order": "none"}, "notes_on_the_results": {"notes": ["The limits are from vacancies of Y and C; the vacancy of a whole C₃ group; interstitial Y and C; the antisites Y on C and C on Y. Of the sites of C, only three were calculated. Net charges are in brackets, with any spin. The elements' usual charges are no guide here, so each is taken with its electrons paired at growing charges of both signs, up to one that is too great for it, and beyond 4 only as far as its ions' full charges lead. One that involves only Y keeps its usual charge, though. Unpaired electrons are tried where one of those states has a level for them. A listed state needn't be the defect's stable one anywhere in the gap, and at a high charge may include carriers that the host traps beside it. A defect that rebuilds its bonds in a way that wasn't calculated may cost less, which would make a limit too hopeful. No group was calculated as an interstitial. The supercell has 110 atoms, and its images lie 11.0 Å apart. There, at one mean-value k-point, away from Γ, VASP relaxed 140 defect structures with PBEsol, and then, with r²SCAN, each defect's best at each charge that it held. A relaxation stops, often at its first step in the second functional, once it is predicted to gain under 4 meV more in the first or 8 meV in the second, and that gain is counted. One that runs out of steps may have up to 50 meV left. The size correction (after Kumagai and Oba) uses a static permittivity of 25 to 53 by axis, from our DFT code's perturbation theory with r²SCAN. That functional gives this crystal next to no gap, so the permittivity is a rough one, from a coarse k-mesh that avoids the points of high symmetry.", "Aligned by the mean electrostatic potential, HSE06's valence-band top lies 0.24 eV below r²SCAN's, and its conduction-band bottom 0.01 eV above r²SCAN's, whose gap is 0.05 eV with the supercell's settings. The chemical potentials are bounded by the crystal's competing phases, calculated in our DFT code with r²SCAN at 0 K. Any lower form of its own formula is ignored.", "With r²SCAN, VASP also relaxed the defects that come within 0.2 eV of setting a limit in a larger supercell, of 220 atoms whose images lie 14.8 Å apart, and corrected them likewise. That changed their energies by −0.04 eV for the C vacancy (2+), −0.22 eV for interstitial C (4+), 0.00 eV for interstitial C (2+), −0.09 eV for the C vacancy (3+, spin 1/2) and −0.55 eV for interstitial C (2−). The results include those changes, while the structures and the other defects' energies are the first cell's. The first cell alone gave a p-type limit of 0.21 eV and an n-type limit of −0.95 eV. In our tests, doubling the cell once more moved such defects' pinning levels by 0.03 eV on average, either way, and by 0.16 at most.", "p-type limit: 0.26 eV, counted from the valence-band top into the gap. With the Fermi level there, the C vacancy (2+) and interstitial C (4+) cost nothing. This gap is too narrow, beside the method's error, to tell whether p-type doping is hindered. This is in the growth that favours p-type doping most, with chemical potentials, counted from the elements at 0 K, of −0.89 eV for Y and −0.20 eV for C.", "In that growth, with the Fermi level at the valence-band top, the formation energies, in the order in which the donors would pin it, are −0.51 eV for the C vacancy (2+), −1.03 eV for interstitial C (4+), −0.55 eV for the C vacancy (3+, spin 1/2), −0.28 eV for interstitial C (2+), −0.15 eV for the C₃ vacancy (3+, spin 1/2), 0.06 eV for the C₃ vacancy (4+), 0.12 eV for the C₃ vacancy (2+), 0.54 eV for the C vacancy (4+), 3.55 eV for Y on C (6+, spin 1/2), 3.24 eV for Y on C (5+), 4.74 eV for Y on C (7+), 3.72 eV for Y on C (4+, spin 1/2), 3.19 eV for interstitial Y (3+), 3.84 eV for Y on C (3+), 4.47 eV for Y on C (2+, spin 1/2), 3.42 eV for C on Y (+) and 5.15 eV for Y on C (+). Where a defect costs more at a greater charge, by these energies it never takes that charge with the Fermi level in the gap. Around the C vacancy (2+), its 6 nearest Y (at first 2.45 to 2.63 Å away) move about 0.15 Å outwards.", "n-type limit: −0.68 eV, counted from the conduction-band bottom into the gap, and so inside the band. Only with the Fermi level there would interstitial C (2−) cost nothing. This is in the growth that favours n-type doping most, with chemical potentials, counted from the elements at 0 K, of −0.72 eV for Y and −0.29 eV for C, in equilibrium with solid Y₃C₄ from the Materials Project.", "In that growth, with the Fermi level at the conduction-band bottom, the formation energies, in the order in which the acceptors would pin it, are 1.35 eV for interstitial C (2−), 1.38 eV for interstitial C (−, spin 1/2), 5.84 eV for the Y vacancy (3−), 5.66 eV for the Y vacancy (2−, spin 1/2) and 5.57 eV for Y on C (−). Where a defect costs more at a greater charge, by these energies it never takes that charge with the Fermi level in the gap. For C on Y (−) there is only a rough estimate from PBEsol, by which it would pin the Fermi level later. Interstitial C (2−) has 1 C at 1.32 Å.", "The C₃ vacancy (6+), the C₃ vacancy (5+), C on Y (3+) and C on Y (2+) are left out, since each doesn't hold that charge here, and takes electrons from the valence band or from distant atoms. The C vacancy (2−), the C vacancy (−), the C₃ vacancy (2−), the C₃ vacancy (−), interstitial C (4−), interstitial C (3−), Y on C (3−), Y on C (2−), C on Y (3−) and C on Y (2−) are left out, since each doesn't hold that charge here, and gives electrons to the conduction band or to distant atoms. Whether a defect holds a charge was tested only in PBEsol or r²SCAN, so a state that is left out might be held with the Fermi level between r²SCAN's band edge and HSE06's. A hole or an electron in a wide orbital that is made of a band's own states is taken to move with that band's edge from r²SCAN to HSE06. The formation energies above include that change, which is 0.49 eV for the C vacancy (4+), 0.01 eV for Y on C (+), 0.49 eV for Y on C (7+), 0.01 eV for Y on C (2+, spin 1/2), 0.02 eV for interstitial C (2−) and 0.02 eV for interstitial C (−, spin 1/2).", "Another form of this crystal is 4 meV per atom lower, so this one may be unstable to a distortion that this supercell can't hold.", "The remaining notes are on the crystal's structure and ground state.", "The ground state's bands, in r²SCAN, touch or overlap only slightly, and that functional can close a real gap."]}, "run_times": {"this_property": ["Our DFT code, r²SCAN single point (22 atoms, 30 k-points): 10 s on 4 vCPUs (AMD EPYC).", "Our DFT code, r²SCAN single point (22 atoms, 120 k-points): 8 s on 16 vCPUs (AMD EPYC).", "Our DFT code, r²SCAN single point with band energies, 3 runs (22 atoms): from 8 s (72 k-points, bands at 4 k-points) to 21 s (80 k-points, bands at 149 k-points) on 16 vCPUs (AMD EPYC), summing to 39 s.", "Our DFT code, HSE06 single point with band energies, 2 runs (22 atoms, 56 k-points): 4.2 min (bands at 5 k-points) and 4.7 min (bands at 3 k-points) on 16 vCPUs (AMD EPYC).", "Our DFT code, r²SCAN DFPT permittivity and Born charges with their ground state (22 atoms, 24 k-points): 1.9 min on 16 vCPUs (AMD EPYC).", "Our DFT code, r²SCAN DFPT Γ-point phonons with their ground state (22 atoms, 24 k-points): 13 min on 16 vCPUs (AMD EPYC).", "pydefect, finite-size charge corrections, 170 runs: 2 to 5 s each on 4 vCPUs, summing to 8.6 min.", "Its runs, timed or not, include those on the perfect crystal, and any on an element, but not those behind its hull of competing phases."]}}